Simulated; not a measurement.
{"formula": "Zr3TiMn8", "space_group": "P1", "property": "magnetic ground state among collinear orders", "method": {"name": "r²SCAN", "program": "dft", "known_error": "On metals of V to Ni other than oxides and halides in our tests, it told rightly whether a magnet has a net moment or is an antiferromagnet in 82 of 96, made strong magnets' net moments 14% too large on average, and gave moments to 13 of 22 that have no magnetic order. Its competing phases and elements may have used any of our builds. Put on one zero, their energies agreed within 0.13 meV per atom in nine of ten, but about one magnetic run in fifty ended in another state."}, "notes": ["The moments are spins alone, and a site's is that within a sphere whose radius is about 0.4 of its atom's shortest bond.", "A label such as Zr2 counts that element's sites, in the structure's order.", "Plain r²SCAN's moments in the antiferromagnetic metals that we tested were about right where the measured ones are large, but 1 to 2 μB too high where those are about 2 μB or less. Plain r²SCAN also gives moments, small or large, to many metals that have no magnetic order.", "r²SCAN's large moments on Mn made several metals' volumes over 5% too large in our tests."], "caution": "Some of these results are doubtful; see the notes after them.", "values": {"magnetic_order": "antiferromagnetic", "kind_of_order_is_decided_in_this_method": true, "net_moment_μB_per_formula_unit": 0.0, "site_moments_μB": {"Zr2": [0.08, -0.08], "Zr3": [0.09, -0.09], "Zr1": [0.09, -0.09], "Ti": [0.21, -0.21], "Mn6": [3.17, -3.17], "Mn5": [3.25, -3.25], "Mn1": [3.2, -3.2], "Mn3": [3.2, -3.2], "Mn4": [3.19, -3.19], "Mn2": [3.22, -3.22], "Mn8": [3.21, -3.21], "Mn7": [3.22, -3.22]}, "list_of_orders": [{"order": "the ground state's order (spins opposed in 2/3 of the Mn–Mn pairs at 2.54 Å, 2/3 of the Mn–Ti pairs at 2.98 Å, 4/9 at 3.01 Å, 2/3 of the Mn–Mn pairs at 4.40 Å and 1/3 at 4.44 Å)", "energy_meV_per_magnetic_atom": -55}, {"order": "spins opposed in all of the Mn–Mn pairs at 2.54 Å, all of the Mn–Ti pairs at 2.98 Å, 2/3 at 3.01 Å, none of the Mn–Mn pairs at 4.40 Å and all at 4.44 Å (1.2 μB on Ti)", "energy_meV_per_magnetic_atom": -50}, {"order": "spins opposed in 2/3 of the Mn–Mn pairs at 2.54 Å, 1/3 at 4.40 Å and 2/3 at 4.44 Å (0.1 μB on Ti)", "energy_meV_per_magnetic_atom": -48}, {"order": "Mn opposed to Ti (spins opposed in none of the Mn–Mn pairs at 2.54 Å, all of the Mn–Ti pairs at 2.98 Å, all at 3.01 Å, none of the Mn–Mn pairs at 4.40 Å and none at 4.44 Å) (1.6 μB on Ti)", "energy_meV_per_magnetic_atom": 0}]}, "structure": {"cell": {"a": 5.143, "b": 5.15, "c": 8.856, "alpha": 88.88, "beta": 73.25, "gamma": 60.11}, "sites": [["Zr", "1a", 0, 0, 0], ["Zr", "1a", 0.0294, 0.5021, 0.5092], ["Zr", "1a", 0.2719, 0.3958, 0.1308], ["Ti", "1a", 0.2316, 0.8965, 0.6288], ["Mn", "1a", 0.1286, 0.4387, 0.8164], ["Mn", "1a", 0.1409, 0.9588, 0.3196], ["Mn", "1a", 0.6199, 0.4603, 0.8123], ["Mn", "1a", 0.6208, 0.9493, 0.8141], ["Mn", "1a", 0.6339, 0.699, 0.0676], ["Mn", "1a", 0.6347, 0.1976, 0.5688], ["Mn", "1a", 0.6463, 0.4492, 0.3207], ["Mn", "1a", 0.6475, 0.9367, 0.3227]], "relaxed_in": "r²SCAN", "starting_structure": "a calculated one from the Alexandria database"}, "ground_state": {"method": "r²SCAN", "program": "dft", "energy_above_hull_meV_per_atom": 25}, "notes_on_the_results": {"notes": ["By their coarse meshes of k-points, the list's energies can be several meV off.", "The crystal's relaxation began in space group R3m with 12 atoms in the primitive cell, and didn't keep that symmetry.", "Another structure of this formula, one from the Materials Project in space group P3m1, lies 23 meV per atom below the crystal.", "Spins are opposed in all of the Mn4–Mn6 pairs at 2.50 Å and in all of the Mn7–Mn8 pairs at 2.51 Å.", "This is the lowest state found from 88 collinear starts. The list's distances and energies, per Mn, are from rougher runs with fewer k-points, on one structure from earlier in the search, far from the final one. With the two compared states relaxed and with the full k-points, this state lies 195 meV per Mn below the state that parallel spins led to. Some spins of a parallel start turned over by themselves, so there is no relaxed parallel state to compare with. The list leaves out further states, from −46 up.", "By our own fit to the orders' energies, the couplings compete. So a non-collinear order, which this search leaves out, may be lower.", "This order ends lower than in the list, after a relaxation that strains the crystal by up to 1.4% and shifts atoms by up to 0.13 Å."]}}